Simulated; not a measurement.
{"formula": "Fe2Cr3O12", "space_group": "Pbcn", "property": "electric field gradients and quadrupole couplings", "method": {"name": "r²SCAN+U (U = 2.5 eV on Fe and 1 eV on Cr)", "program": "dft", "known_error": "In our tests on 74 crystals, none a known magnet or with a U, 83 quadrupole couplings lay typically 10% from the measured ones, but small ones can be far off, and in four salts with nearly degenerate d orbitals Fe's Mössbauer splittings were mostly 1.6 to 3 times too large."}, "notes": ["The gradients are for atoms at rest. Vzz is the tensor's principal value of largest size. A coupling is the size of eQVzz/h, for the isotope's tabulated quadrupole moment Q (Stone, IAEA, INDC(NDS)-0833, 2021). A site's number counts its element's sites in the structure's order.", "The gradients are those of the magnetic state, whose order, uneven filling of the orbitals or slight distortion can give a site a gradient or an asymmetry that the structure's symmetry forbids. Where it makes a site's atoms differ, the largest is given. An NQR line leaves out the hyperfine field of that order, which would split it.", "The remaining notes are on the crystal's structure and ground state.", "In our tests on oxides, the gap in r²SCAN with a U missed measured ones by 0.5 eV on average, and was about as often too wide as too narrow.", "r²SCAN+U can choose the wrong magnetic order, or give one to a crystal that really has none."], "caution": "Some of these results are doubtful; see the notes after them.", "values": {"sites": {"Fe": {"Vzz_1e21_V_per_m2": 0.63, "asymmetry": 0.88}, "Cr1": {"Vzz_1e21_V_per_m2": 1.07, "asymmetry": 0.06, "isotope": "53Cr", "quadrupole_coupling_size_MHz": 3.87, "highest_NQR_line_MHz": 1.94}, "Cr2": {"Vzz_1e21_V_per_m2": 0.92, "asymmetry": 0.13, "isotope": "53Cr", "quadrupole_coupling_size_MHz": 3.32, "highest_NQR_line_MHz": 1.67}, "O1": {"Vzz_1e21_V_per_m2": 5.09, "asymmetry": 0.2, "Vzz_axis": "towards a neighbouring Cr", "isotope": "17O", "quadrupole_coupling_size_MHz": 3.15, "highest_NQR_line_MHz": 0.938}, "O2": {"Vzz_1e21_V_per_m2": 5.5, "asymmetry": 0.09, "Vzz_axis": "towards a neighbouring Cr", "isotope": "17O", "quadrupole_coupling_size_MHz": 3.41, "highest_NQR_line_MHz": 1.02}, "O3": {"Vzz_1e21_V_per_m2": 4.76, "asymmetry": 0.22, "Vzz_axis": "at 14° to its shortest bond (to Cr)", "isotope": "17O", "quadrupole_coupling_size_MHz": 2.94, "highest_NQR_line_MHz": 0.875}, "O4": {"Vzz_1e21_V_per_m2": 5.11, "asymmetry": 0.17, "Vzz_axis": "towards a neighbouring Cr", "isotope": "17O", "quadrupole_coupling_size_MHz": 3.16, "highest_NQR_line_MHz": 0.943}, "O5": {"Vzz_1e21_V_per_m2": 4.59, "asymmetry": 0.18, "Vzz_axis": "at 13° to its shortest bond (to Cr)", "isotope": "17O", "quadrupole_coupling_size_MHz": 2.84, "highest_NQR_line_MHz": 0.846}, "O6": {"Vzz_1e21_V_per_m2": 5.1, "asymmetry": 0.07, "Vzz_axis": "towards a neighbouring Cr", "isotope": "17O", "quadrupole_coupling_size_MHz": 3.16, "highest_NQR_line_MHz": 0.946}}}, "structure": {"cell": {"a": 12.29, "b": 8.983, "c": 9.025}, "sites": [["Fe", "8d", 0.1202, 0.2509, 0.0399], ["Cr", "4c", 0, 0.526, 0.25], ["Cr", "8d", 0.1469, 0.0961, 0.3794], ["O", "8d", 0.0264, 0.1643, 0.4127], ["O", "8d", 0.0529, 0.3701, 0.8802], ["O", "8d", 0.0951, 0.4192, 0.1803], ["O", "8d", 0.1457, 0.0854, 0.9004], ["O", "8d", 0.1815, 0.1336, 0.2079], ["O", "8d", 0.2345, 0.1699, 0.495]], "relaxed_in": "r²SCAN+U (U = 2.5 eV on Fe and 1 eV on Cr)", "starting_structure": "a calculated one from the Alexandria database"}, "ground_state": {"method": "r²SCAN+U", "program": "dft", "energy_above_hull_meV_per_atom": 0, "magnetic_order": "antiferromagnetic"}, "notes_on_the_results": {"notes": ["By Löwdin's projections, O2's p orbital along the axis of Vzz holds 1.52 electrons, and the two across it 1.64 each on average; O4's p orbital along the axis of Vzz holds 1.52 electrons, and the two across it 1.63 each on average; O6's p orbital along the axis of Vzz holds 1.52 electrons, and the two across it 1.63 each on average. These counts move charge from anions to cations, so they compare only between sites with like neighbours, and to about 0.03 electron. In our tests an imbalance of under 0.2 electron followed the gradient poorly.", "Where the asymmetry is near 1, Vzz's sign and axis say little."]}, "run_times": {"this_property": ["r²SCAN+U single point with electric field gradients (68 atoms, 36 k-points, spin-polarised): 6.2 min on 16 vCPUs (Intel Xeon).", "r²SCAN+U single point (68 atoms, 36 k-points, spin-polarised): 2.8 min on 16 vCPUs (AMD EPYC).", "Together these used 2.4 vCPU-hours."]}}